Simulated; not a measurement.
{"formula": "ScTiO", "space_group": "P4/nmm", "property": "Raman spectrum", "method": {"name": "harmonic modes at Γ, from force constants by displacements in r²SCAN", "program": "The DFT code, with our own scripts for the modes and their symmetries", "known_error": "In our tests on 8 metals, half of 23 measured Raman lines were met within 2.1%, but three were 13 to 15% off."}, "notes": ["Only a few kinds of bond are examined in naming a mode's motion, so it may also stretch others.", "The lines' areas aren't calculated.", "The magnetic order has less symmetry than the atoms, and the modes are averaged over its domains, so any splitting that it causes is left out.", "Scattering by magnons is left out.", "The k-points can move a metal's low modes far: in our tests a denser mesh raised one by half in one metal, and made a large imaginary one real in another.", "The remaining notes are on the crystal's structure and ground state.", "Without a U, r²SCAN can turn an insulating oxide or halide with moments into a metal.", "r²SCAN can give a metal moments that are too large, or that the real one lacks, and can choose the wrong order."], "caution": "Some of these results are doubtful; see the notes after them.", "values": {"lines_allowed_by_symmetry": 6, "strongest_line_cm-1": null, "strongest_line_percent_of_area": null, "strongest_line_efficiency_1e-9_per_cm_per_sr": null, "total_efficiency_1e-9_per_cm_per_sr": null, "lines": [{"frequency_cm-1": 174, "symmetry": "Eg", "kinetic_energy_and_motion": "Sc 67%, Ti 24%"}, {"frequency_cm-1": 227, "symmetry": "A1g", "kinetic_energy_and_motion": "Sc 64%, Ti 36%"}, {"frequency_cm-1": 277, "symmetry": "Eg", "kinetic_energy_and_motion": "Ti 75%, Sc 25%"}, {"frequency_cm-1": 292, "symmetry": "A1g", "kinetic_energy_and_motion": "Ti 60%, Sc 35%"}, {"frequency_cm-1": 404, "symmetry": "Eg", "kinetic_energy_and_motion": "O 91%; stretches Sc–O"}, {"frequency_cm-1": 425, "symmetry": "A1g", "kinetic_energy_and_motion": "O 95%; stretches Ti–O and Sc–O"}], "optical_modes_by_where_symmetry_allows_them": {"Raman": "3A1g + 3Eg", "infrared": "2A2u + 2Eu"}}, "structure": {"origin_choice": 2, "cell": {"a": 3.191, "c": 7.862}, "sites": [["Sc", "2c", 0.25, 0.25, 0.1511], ["Ti", "2c", 0.25, 0.25, 0.5936], ["O", "2c", 0.25, 0.25, 0.872]], "relaxed_in": "r²SCAN", "starting_structure": "a calculated one from the Alexandria database"}, "ground_state": {"method": "r²SCAN", "program": "dft", "energy_above_hull_meV_per_atom": 29, "magnetic_order": "antiferromagnetic"}, "notes_on_the_results": {"notes": ["In frozen waves, with the same functional and other k-points, the mode nearest to the one at 277 cm⁻¹ lies at 264, so that frequency is doubtful.", "In r²SCAN the crystal has no gap, so any laser would be in resonance.", "Its harmonic spectrum, by frozen waves, has a mode of 67i cm⁻¹ at M, so the crystal may distort at 0 K, and all of this is for the undistorted structure. r²SCAN can invent an imaginary mode in a magnetic metal: in our test it gave a stable ferromagnet (hcp Co) a large one, in two programs.", "The remaining notes are on the crystal's structure and ground state.", "In its magnetic order, a distortion strains the crystal by up to 1.0%, which is averaged out in the structure that is given."]}, "run_times": {"this_property": ["r²SCAN finite-difference Γ-point phonons with their ground state (12 atoms, 560 k-points, spin-polarised): 23 min on 16 vCPUs (Intel Xeon)."]}}